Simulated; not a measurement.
{"material": "amorphous La₄₂Sc₂₉Al₁₆Hf₁₃ oxynitride with 12% N", "family": "amorphous high-κ oxides", "design": {"base": "La", "second": "Hf", "second_percent": 13, "third": "Sc", "third_percent": 29, "fourth": "Al", "fourth_percent": 16, "nitrogen": 12}, "nominal_atomic_percent": {"Al": 6.46, "Hf": 5.25, "La": 16.96, "N": 7.15, "O": 52.46, "Sc": 11.71}, "method": "One cell of this glass, which learned potentials quenched from the melt and DFT then relaxed. One cell's values scatter about the glass's. Springs kept the hot anions from pairing. So fast a quench leaves more disorder than a real glass has, and the composition may really crystallise or unmix. VASP then calculated the cells in r²SCAN+rVV10 at one k-point, without spin. A cell counts as relaxed if no force is over 0.15 eV/Å. A learned potential proposes how the ions follow a strain or a field, and directions in which it slides are pinned. That can leave one cell's modulus a fifth too high. The moduli are Voigt's averages, an upper bound. Neighbours are counted within 1.32 times the cation's usual distance to its three nearest anions, and their means are over the cations. The mean bond length averages each kind of bond's median. The formation energy is from the elements' crystals and molecules, whose runs had their own cutoff and k-meshes, with no correction. The electrons' responses are plain r²SCAN's. The spectrum is of independent electrons on a finer mesh, with the empty bands raised by HSE06's shift. Tauc's line is fitted where α is 30,000 to 200,000 per cm, and no gap is given where it ends well below the cells' lowest transitions. The index is at 633 nm, from ε∞ in a finite field, with that spectrum's dispersion.", "check_against_measurements": {"summary": "Against measurements on dense films and bulk glasses of oxides and oxynitrides, this method's mean error, and its root-mean-square error in a change, were: density 1% low and 5% (45 cases); Young's modulus 18% low and 21% (29 cases); index 1% high and 3% (34 cases); dielectric constant κ 3% low and 37% (76 cases); Tauc gap 13% low and 23% (31 cases, and 1 with no value). Over amorphous materials of all sorts, they were 1% high and 2% for 50 bond lengths, and 1% high and 13% for 53 coordination numbers. No formation energy or thermal conductivity was compared.", "properties": {"density": {"bar": "met", "least_change_taken_as_resolved": "12%"}, "Young's modulus": {"bar": "missed, with an error in a change of 21% (23% among films), against a bar of 11% and 64% for predicting no change", "least_change_taken_as_resolved": "26%"}, "refractive index": {"bar": "missed, with an error in a change of 4.1% among films, against a bar of 3.5% and 19% for predicting no change", "least_change_taken_as_resolved": "7%"}, "dielectric constant κ": {"bar": "missed, with an error in a change of 37% (45% among films), against a bar of 15% and 90% for predicting no change", "least_change_taken_as_resolved": "57%"}, "Tauc gap": {"bar": "missed, with an error in a change of 23%, against a bar of 9% and 39% for predicting no change", "least_change_taken_as_resolved": "26%"}, "mean bond length": {"bar": "missed, with an error in a change of 2.7% among films, against a bar of 2% and 22% for predicting no change", "least_change_taken_as_resolved": "4%"}, "mean coordination number": {"bar": "missed, with an error in a change of 13% (15% among films), against a bar of 10% and 69% for predicting no change", "least_change_taken_as_resolved": "17%"}}}, "known_limit": "In the comparison with measurements, five of nine films with much La or Zr had a calculated κ of 1.6 to 1.8 times the measured one, though two of LaLuO₃ had a third too little. So a rise in κ that comes from adding either may not be real.", "atoms_in_the_cell": {"Al": 6, "Hf": 6, "La": 16, "N": 7, "O": 51, "Sc": 11}, "density_g_per_cm3": 5.736, "youngs_modulus_gpa": 96.896, "mean_coordination": 5.692, "mean_bond_length_angstrom": 2.255, "formation_energy_ev_per_atom": -3.378, "static_dielectric_constant": 20.899, "refractive_index": 2.097, "tauc_gap_ev": 4.143, "bulk_modulus_gpa": 84.943, "shear_modulus_gpa": 36.987, "electronic_dielectric_constant": 4.231, "hse06_gap_between_levels_at_gamma_ev": 3.996, "failures": [], "structure_from_the_learned_potential": {"cubic_cell_side_angstrom": 11.204, "positions_angstrom": {"Al": [[2.177, 6.088, 6.21], [8.108, 9.363, 10.808], [9.108, 3.121, 11.088], [2.118, 11.006, 3.598], [9.64, 10.384, 6.577], [4.979, 1.321, 3.524]], "Hf": [[7.197, 10.707, 2.085], [1.443, 1.49, 6.114], [8.355, 7.701, 8.519], [10.207, 6.942, 5.873], [3.874, 0.854, 1.032], [10.266, 1.585, 8.314]], "La": [[4.248, 8.514, 3.795], [0.168, 5.06, 8.582], [7.343, 6.399, 0.337], [10.27, 8.58, 2.731], [4.47, 8.01, 7.69], [1.021, 2.792, 2.26], [4.709, 4.685, 3.536], [2.975, 5.94, 11.165], [4.904, 9.019, 10.987], [4.284, 3.467, 8.227], [7.07, 2.12, 5.773], [7.259, 8.955, 5.295], [2.367, 0.53, 9.557], [0.036, 8.962, 9.441], [6.658, 0.662, 9.487], [8.455, 4.572, 3.105]], "N": [[10.246, 7.169, 7.918], [10.798, 0.604, 6.48], [6.728, 4.154, 4.542], [11.096, 0.329, 9.682], [2.828, 1.579, 7.547], [3.748, 0.098, 2.944], [10.23, 9.04, 5.485]], "O": [[1.889, 8.049, 10.406], [0.483, 5.451, 6.084], [6.938, 7.475, 7.123], [7.949, 5.869, 9.341], [5.664, 1.288, 7.591], [0.846, 7.122, 1.7], [7.193, 8.799, 0.972], [0.574, 0.637, 3.399], [7.396, 2.839, 10.575], [8.456, 11.005, 0.039], [4.713, 7.159, 9.815], [0.401, 7.3, 4.384], [1.211, 2.963, 4.784], [4.011, 10.163, 8.544], [6.365, 4.198, 7.384], [5.571, 6.825, 4.819], [9.273, 8.121, 10.442], [4.719, 2.497, 2.11], [6.707, 0.994, 3.339], [10.087, 2.172, 0.997], [2.091, 1.665, 0.565], [9.867, 3.347, 9.496], [6.325, 9.39, 3.291], [9.159, 10.742, 2.684], [8.353, 11.117, 5.54], [3.735, 7.791, 1.56], [9.111, 6.818, 1.928], [3.059, 10.358, 0.256], [4.72, 1.783, 5.167], [9.172, 4.557, 6.827], [8.542, 6.546, 4.863], [9.105, 9.732, 8.094], [2.766, 5.318, 7.676], [10.996, 4.778, 2.776], [8.297, 1.839, 8.027], [4.569, 4.419, 10.394], [2.598, 4.725, 2.111], [9.43, 2.627, 4.402], [2.924, 5.925, 4.637], [6.272, 4.847, 1.656], [4.606, 1.754, 10.371], [6.938, 9.173, 9.514], [2.241, 7.872, 6.503], [0.307, 2.944, 7.389], [8.994, 4.671, 0.638], [1.771, 9.289, 3.324], [0.06, 9.686, 0.788], [5.073, 9.62, 5.932], [2.275, 10.906, 5.407], [5.792, 11.197, 0.689], [0.736, 5.174, 10.773]], "Sc": [[1.899, 8.818, 1.078], [9.864, 0.686, 4.26], [6.929, 5.64, 5.886], [10.673, 5.774, 0.996], [5.625, 3.318, 0.357], [8.056, 4.021, 8.454], [1.425, 5.928, 3.26], [4.256, 0.2, 6.709], [10.689, 3.688, 5.653], [1.117, 9.038, 5.314], [10.39, 0.265, 0.434]]}}, "structure_relaxed_by_dft": {"cubic_cell_side_angstrom": 11.208, "positions_angstrom": {"Al": [[2.206, 6.158, 6.209], [8.128, 9.369, 10.846], [9.118, 3.102, 11.072], [2.111, 11.023, 3.605], [9.613, 10.349, 6.575], [4.976, 1.337, 3.522]], "Hf": [[7.184, 10.722, 2.085], [1.446, 1.491, 6.109], [8.376, 7.733, 8.529], [10.204, 6.923, 5.865], [3.865, 0.872, 1.032], [10.273, 1.54, 8.281]], "La": [[4.181, 8.503, 3.897], [0.146, 5.05, 8.55], [7.349, 6.395, 0.295], [10.241, 8.553, 2.735], [4.518, 8.036, 7.755], [1.018, 2.794, 2.264], [4.719, 4.738, 3.491], [2.96, 5.956, 11.168], [4.923, 9.007, 11.112], [4.3, 3.463, 8.229], [7.056, 2.11, 5.774], [7.269, 8.937, 5.23], [2.374, 0.485, 9.568], [0.052, 8.96, 9.458], [6.66, 0.637, 9.482], [8.442, 4.521, 3.074]], "N": [[10.277, 7.193, 7.906], [10.875, 0.465, 6.501], [6.714, 4.151, 4.522], [11.096, 0.321, 9.692], [2.802, 1.58, 7.568], [3.734, 0.129, 2.949], [10.12, 9.003, 5.444]], "O": [[1.917, 8.087, 10.425], [0.531, 5.484, 6.065], [6.979, 7.481, 7.111], [8.0, 5.862, 9.321], [5.647, 1.304, 7.607], [0.829, 7.115, 1.708], [7.221, 8.799, 1.01], [0.56, 0.643, 3.413], [7.401, 2.811, 10.581], [8.476, 11.011, 0.079], [4.779, 7.174, 9.89], [0.422, 7.342, 4.408], [1.253, 2.98, 4.76], [4.043, 10.177, 8.564], [6.396, 4.193, 7.371], [5.603, 6.839, 4.808], [9.278, 8.12, 10.449], [4.718, 2.509, 2.108], [6.708, 1.022, 3.325], [10.085, 2.186, 1.016], [2.061, 1.642, 0.563], [9.89, 3.304, 9.48], [6.24, 9.43, 3.279], [9.124, 10.697, 2.747], [8.344, 11.133, 5.566], [3.698, 7.765, 1.62], [9.11, 6.791, 1.903], [3.066, 10.357, 0.305], [4.721, 1.76, 5.178], [9.221, 4.598, 6.815], [8.56, 6.494, 4.816], [9.075, 9.733, 8.101], [2.807, 5.378, 7.672], [10.987, 4.784, 2.836], [8.313, 1.813, 8.004], [4.552, 4.416, 10.384], [2.574, 4.724, 2.111], [9.448, 2.606, 4.422], [2.951, 6.01, 4.625], [6.258, 4.853, 1.618], [4.59, 1.751, 10.376], [6.941, 9.168, 9.562], [2.276, 7.946, 6.469], [0.248, 2.913, 7.293], [9.005, 4.656, 0.611], [1.73, 9.314, 3.336], [0.057, 9.688, 0.802], [5.089, 9.619, 5.958], [2.295, 10.912, 5.408], [5.788, 0.007, 0.677], [0.716, 5.214, 10.741]], "Sc": [[1.889, 8.834, 1.121], [9.847, 0.659, 4.259], [6.94, 5.644, 5.863], [10.669, 5.764, 1.004], [5.617, 3.309, 0.339], [8.087, 4.028, 8.424], [1.424, 5.946, 3.273], [4.257, 0.193, 6.713], [10.73, 3.735, 5.573], [1.051, 9.095, 5.344], [10.431, 0.276, 0.444]]}}, "run_times": ["melt and quench on the learned potential PET-MAD-S 1.6 (with VASP's single points, to correct its pressure), 6 runs (97 to 99 atoms): 3,823 to 11,311 s each on 4 vCPUs (AMD EPYC, Intel Xeon).", "r²SCAN+rVV10 relaxation in VASP, 6 runs (97 to 99 atoms): 621 to 2,097 s each on 16 vCPUs (AMD EPYC, Intel Xeon).", "r²SCAN response to a field in VASP, 4 runs (97 to 99 atoms): 3,315 to 4,180 s each on 16 vCPUs (AMD EPYC).", "r²SCAN+rVV10 force constants in VASP, 4 runs (97 to 99 atoms): 932 to 1,334 s each on 16 vCPUs (AMD EPYC).", "r²SCAN+rVV10 elastic constants in VASP, 6 runs (97 to 99 atoms): 947 to 3,974 s each on 16 vCPUs (AMD EPYC, Intel Xeon).", "HSE06 levels in VASP, 4 runs (97 to 99 atoms): 281 to 511 s each on 16 vCPUs (AMD EPYC, Intel Xeon).", "r²SCAN optical spectrum in VASP, 4 runs (97 to 99 atoms): 936 to 1,893 s each on 16 vCPUs (AMD EPYC, Intel Xeon)."]}